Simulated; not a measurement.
{"formula": "BaSc2(P2O7)2", "space_group": "P-1", "property": "electronic permittivity and Born charges", "method": {"name": "HSE06 perturbation theory, with the ions held, on the structure from r²SCAN", "program": "dft", "known_error": "In our tests of HSE06 on 19 crystals without moments, the electronic permittivity was typically 2% from the measured one, and at worst 35% too low."}, "notes": ["The indices and the reflectance, at normal incidence, hold well below the gap and above the vibrations, and the polarisability is by Clausius and Mossotti's relation. A single permittivity is a mean over directions, and the single index and the reflectance follow from the mean electronic permittivity. The principal indices are listed lowest first, and the birefringence is their spread.", "Tensors have x along a and y in the plane of a and b, and a Born tensor is that of the atom at its site's listed position, with a row for each direction of the field. An element's sites are numbered in the structure's order.", "The structure's stability wasn't tested in HSE06.", "The remaining notes are on the crystal's structure and ground state.", "The gap in r²SCAN is typically 20 to 30% too narrow, by our tests."], "values": {"electronic_permittivity": 2.57, "refractive_index": 1.6, "principal_refractive_indices": [1.592, 1.607, 1.614], "birefringence": 0.022, "reflectance_below_the_gap": 0.054, "electronic_polarisability_Å3_per_formula_unit": 24.9, "electronic_permittivity_tensor": [[2.57, -0.01, 0.03], [-0.01, 2.59, 0], [0.03, 0, 2.56]], "born_charges_e": [{"site": "Ba", "mean": 2.66, "tensor": [[2.67, 0.15, 0.4], [0.11, 2.99, 0], [0.41, 0.07, 2.33]]}, {"site": "Sc", "mean": 3.94, "tensor": [[3.98, -0.47, -0.19], [-0.23, 3.85, -0.04], [0.39, 0.09, 3.98]]}, {"site": "P1", "mean": 3.62, "tensor": [[4.17, 0.39, -0.14], [0.21, 3.35, -0.17], [-0.34, 0.28, 3.33]]}, {"site": "P2", "mean": 3.73, "tensor": [[3.06, 0.05, 0.26], [-0.11, 4.04, 0.37], [-0.46, -0.49, 4.08]]}, {"site": "O1", "mean": -1.81, "tensor": [[-2.93, -0.64, -0.31], [-0.56, -1.35, -0.09], [-0.3, -0.13, -1.13]]}, {"site": "O2", "mean": -1.76, "tensor": [[-1.43, 0.25, 0.17], [0.2, -1.41, -0.4], [0.1, -0.58, -2.45]]}, {"site": "O3", "mean": -1.72, "tensor": [[-1.84, -0.89, 0.44], [-0.87, -1.84, 0.53], [0.59, 0.67, -1.47]]}, {"site": "O4", "mean": -1.8, "tensor": [[-1.59, 0.53, -0.47], [0.45, -2.33, 0.14], [-0.43, 0.19, -1.48]]}, {"site": "O5", "mean": -1.79, "tensor": [[-2.66, 0.4, 0.2], [0.39, -1.57, 0.22], [0.24, 0.13, -1.14]]}, {"site": "O6", "mean": -1.91, "tensor": [[-1.17, 0.25, -0.11], [0.42, -3.06, -0.64], [-0.02, -0.42, -1.5]]}, {"site": "O7", "mean": -1.82, "tensor": [[-0.92, 0.04, -0.03], [0.05, -1.17, 0.08], [0.02, 0.23, -3.38]]}]}, "structure": {"cell": {"a": 6.342, "b": 6.43, "c": 8.033, "alpha": 95.86, "beta": 100.59, "gamma": 107.18}, "sites": [["Ba", "1a", 0, 0, 0], ["Sc", "2i", 0.3784, 0.696, 0.228], ["P", "2i", 0.1865, 0.4704, 0.81], ["P", "2i", 0.4735, 0.2475, 0.3323], ["O", "2i", 0.0573, 0.6689, 0.2636], ["O", "2i", 0.2163, 0.6459, 0.9626], ["O", "2i", 0.2729, 0.5994, 0.6624], ["O", "2i", 0.3096, 0.3568, 0.2438], ["O", "2i", 0.3259, 0.3168, 0.8509], ["O", "2i", 0.4288, 0.0275, 0.2185], ["O", "2i", 0.4663, 0.2313, 0.5162]], "relaxed_in": "r²SCAN", "starting_structure": "a guess, made by putting other elements into another crystal's structure, and relaxing or resizing it with learned potentials"}, "ground_state": {"method": "r²SCAN", "program": "dft", "energy_above_hull_meV_per_atom": 0, "magnetic_order": "none"}, "run_times": {"this_property": ["HSE06 single point (21 atoms, 12 k-points): 43 s on 16 vCPUs (Intel Xeon).", "HSE06 DFPT permittivity and Born charges with their ground state (21 atoms, 12 k-points): 9.6 min on 16 vCPUs (Intel Xeon).", "Together these used 2.8 vCPU-hours."]}}